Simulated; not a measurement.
{"formula": "CsCr(PO4)2", "space_group": "P-3", "property": "relaxed structure and formation energy", "method": {"name": "r²SCAN+U (U = 1 eV on Cr)", "program": "dft", "known_error": "On oxides and halides with a U in our tests, it missed measured formation enthalpies by 0.03 eV per atom and volumes by 1% on average. Its competing phases and elements may have used any of our builds. Put on one zero, their energies agreed within 0.13 meV per atom in nine of ten, but about one magnetic run in fifty ended in another state."}, "notes": ["A learned potential took the relaxation's first steps, and DFT finished it. No distortion of lower symmetry was looked for, except any that an order of spins or orbitals brings, so the crystal may be unstable against one.", "The hull is built from a list of measured and predicted phases of these elements, in the same method. Most of those were relaxed by a learned potential and then loosely by DFT, which in a few left the potential's cell as it was.", "The energies of the metals with a U, and of O₂, F₂ and Cl₂, each have a shift that is fitted to measured formation enthalpies.", "The states at the Fermi level are averaged over about 0.1 eV.", "A label such as O1 counts that element's sites, in the structure's order.", "The formation energy is relative to bcc Cs, Cr's fitted energy, black P (measured enthalpies usually start from red P or else from white P, which lies higher) and O₂'s fitted energy.", "r²SCAN+U can choose the wrong magnetic order, or give one to a crystal that really has none."], "caution": "Some of these results are doubtful; see the notes after them.", "structure": {"cell": {"a": 4.82, "c": 9.039}, "sites": [["Cs", "1a", 0, 0, 0], ["Cr", "1b", 0, 0, 0.5], ["P", "2d", "1/3", "2/3", 0.3207], ["O", "2d", "1/3", "2/3", 0.1552], ["O", "6g", 0.0613, 0.3436, 0.381]], "relaxed_in": "r²SCAN+U (U = 1 eV on Cr)", "before_relaxation": {"source": "a calculated one from the Alexandria database", "space_group": "P-3", "cell": {"a": 4.945, "c": 9.098}, "sites": [["Cs", "1a", 0, 0, 0], ["Cr", "1b", 0, 0, 0.5], ["P", "2d", "1/3", "2/3", 0.3198], ["O", "2d", "1/3", "2/3", 0.1527], ["O", "6g", 0.0681, 0.3469, 0.3773]]}}, "values": {"formation_energy_eV_per_atom": -2.235, "energy_above_hull_meV_per_atom": 100, "band_gap_eV": 0.0, "states_at_fermi_level_per_eV_per_atom": 0.24, "unenhanced_sommerfeld_coefficient_mJ_per_K2_per_mol_of_atoms": 0.56, "density_g_per_cm3": 3.42, "volume_Å3_per_atom": 15.16, "magnetic_order": "ferromagnetic", "kind_of_order_is_decided_in_this_method": false, "net_moment_μB_per_formula_unit": 1.0, "dimensions_of_bonding": 3, "is_polar": false, "nearest_neighbours_Å": {"P–O": 1.5, "Cr–O": 1.87, "Cs–O": 3.12}, "neighbours": {"Cs": "6 O at 3.12 Å [CsO₆ octahedron, angles 79 to 101°; 6 more O at 3.77 Å]", "Cr": "6 O at 1.87 Å [CrO₆ octahedron]", "P": "4 O (1 at 1.50 and 3 at 1.55 Å)", "O1": "1 P at 1.50 Å and 3 Cs at 3.12 Å", "O2": "1 P at 1.55 Å and 1 Cr at 1.87 Å (P–O–Cr 141°)"}, "lowest_mixture_of_other_formulas": [{"formula": "CsCrP2O7", "space_group": "P2_1/c", "share_of_atoms": 0.917, "formation_energy_eV_per_atom": -2.547, "structure_is_from": "the Materials Project"}, {"formula": "O2", "share_of_atoms": 0.083}], "energy_above_that_mixture_meV_per_atom": 100}, "notes_on_the_results": {"notes": ["Through its 6 O, Cr shares corners with 6 P. Through its 4 O, P shares corners with 3 Cr. That count leaves out Cs.", "Another structure of this formula, one from Alexandria in space group C2/m, lies 1 meV per atom below the crystal, which counts as a tie, and has nearly the same volume.", "The magnetic order is undecided, since the lowest states are too close to rank with confidence.", "Occupations of the d shells' natural orbitals, out of 1 for each spin, with U = 1 eV on Cr: Cr, majority 0.82 × 2, 0.59, 0.38 × 2 and minority 0.32 × 2, 0.20, 0.15 × 2.", "The electrons with a U may settle in several states, and this is the lowest that a search found in this cell.", "The crystal comes out as a metal with its U, which suits insulators: a U favours moments, and an order of charges or orbitals that would open a gap can be missed."]}, "run_times": {"relaxation_and_ground_state": ["The learned potential PET-OMat, first guess at the structure, which DFT may not use (12 atoms): 8 s on 4 vCPUs (AMD EPYC).", "r²SCAN+U single point, 19 runs (12 atoms): from 10 s (32 k-points, spin-polarised, light settings) to 43 s (75 k-points, spin-polarised) on 4 vCPUs (Intel Xeon), summing to 7.4 min.", "r²SCAN+U single point, 15 runs: from 6 s (24 atoms, 75 k-points, spin-polarised, light settings) to 71 s (48 atoms, 120 k-points, spin-polarised) on 16 vCPUs, summing to 4.6 min.", "r²SCAN+U search for the lowest filling of the orbitals, 2 runs (12 atoms, 18 k-points, spin-polarised, light settings): 11 to 12 s each on 4 vCPUs (Intel Xeon).", "r²SCAN+U relaxation, 5 runs: from 12 s (12 atoms, 243 k-points, 6 steps) to 2.4 min (48 atoms, 56 k-points, spin-polarised, 7 steps) on 16 vCPUs (Intel Xeon), summing to 4.7 min.", "r²SCAN+U single point with band energies, 2 runs (12 atoms, 600 k-points, spin-polarised): 23 s (bands at 28 k-points) and 27 s (bands at 268 k-points) on 16 vCPUs (Intel Xeon).", "Together these used 3.2 vCPU-hours."]}}